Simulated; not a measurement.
{"formula": "K3Ag3Nb2S8", "space_group": "C2/c", "property": "orbital make-up of the electronic states", "method": {"name": "r²SCAN+rVV10, with Löwdin's projections of the states", "program": "our DFT code", "known_error": "In our tests on 61 crystals, our DFT code and VASP agreed within 0.05 eV on a centre and 1 point on a share nine times in ten, but another choice of orbitals often changes a share by 10 to 60% of itself, and typically moves a centre by 0.1 eV, or by 0.3 for an early metal's d and 0.7 for a metal's p."}, "notes": ["Our DFT code projects the states on free atoms' orbitals, made orthogonal by Löwdin's method, and our own script averages over energy, so counts and shares are approximate.", "A shell's centre is the mean energy of the middle 80% of its filled states, over all its element's atoms, and its marks are the means around their 10% and 90% points. Its count includes its share of the bonds, so a formally empty shell has one too.", "Energies are from the valence-band top, and states are counted down to −12 eV, or −17 for K 3p, Nb 4d and S 3p. A shell may have gaps between its marks, so its centre is a mean and needn't be a level. Weight in a distant band can pull a mark far out, and the centre too.", "The shares of the highest filled and the lowest empty state are means over any states that are degenerate with them. Those within 0.3 eV can differ, since a flatter band nearby can outweigh that state.", "The rest of the states lies in shells that aren't named, such as most elements' outer s, or in no orbital, as between the atoms. Most metals' empty p shells aren't projected on, so their neighbours' counts and shares take in part of that weight.", "The remaining notes are on the crystal's structure and ground state.", "r²SCAN+rVV10 puts Cu's and Ag's filled d levels too high, so such a compound's gap is typically 0.6 to 1.1 eV too narrow, and can close."], "caution": "The crystal's structure or ground state is in some doubt; see the notes after the results.", "structure": {"cell": {"a": 24.261, "b": 5.922, "c": 13.665, "beta": 118.95}, "sites": [["K", "4a", 0, 0, 0], ["K", "8f", 0.1949, 0.4068, 0.1098], ["Ag", "4e", 0, 0.6699, 0.25], ["Ag", "8f", 0.1308, 0.1855, 0.2972], ["Nb", "8f", 0.1298, 0.3132, 0.7828], ["S", "8f", 0.05, 0.4612, 0.1519], ["S", "8f", 0.0964, 0.1085, 0.8898], ["S", "8f", 0.1605, 0.0841, 0.6833], ["S", "8f", 0.2149, 0.4775, 0.4]], "relaxed_in": "r²SCAN+rVV10", "starting_structure": "a measured one from the Crystallography Open Database"}, "values": {"filled_shells": {"K 3p": {"electrons_per_atom": 6.0, "centre_eV": -13.37, "lower_mark_eV": -13.6, "upper_mark_eV": -13.1}, "Ag 4d": {"electrons_per_atom": 9.7, "centre_eV": -3.61, "lower_mark_eV": -4.7, "upper_mark_eV": -1.5}, "Nb 4d": {"electrons_per_atom": 4.0, "centre_eV": null, "lower_mark_eV": null, "upper_mark_eV": -1.9}, "S 3p": {"electrons_per_atom": 4.7, "centre_eV": -2.39, "lower_mark_eV": -4.4, "upper_mark_eV": -0.6}}, "shares_within_0.3_eV_of_the_valence_band_top_percent": {"S 3p": 75, "Ag 4d": 22, "Nb 4d": 1, "the rest": 3}, "shares_within_0.3_eV_of_the_conduction_band_bottom_percent": {"Nb 4d": 57, "S 3p": 30, "Ag 4d": 3, "the rest": 10}, "shares_of_the_highest_filled_state_percent": {"S 3p": 75, "Ag 4d": 22, "the rest": 2}, "shares_of_the_lowest_empty_state_percent": {"Nb 4d": 52, "S 3p": 32, "Ag 4d": 3, "the rest": 12}}, "ground_state": {"method": "r²SCAN+rVV10", "program": "our DFT code", "energy_above_hull_meV_per_atom": 0, "magnetic_order": "none"}, "notes_on_the_results": {"notes": ["Part of Nb 4d lies far down, among the s bands, which pull its lower mark down to −8.7 eV, and can pull its centre too, which comes out at −3.16 eV, so neither is given as a value.", "The highest energy at which K 3p holds most of the states is −13.24 eV, and the next band begins 0.35 eV above that.", "The remaining notes are on the crystal's structure and ground state.", "Its volume ends 7% larger and its cell's b ends 7% longer than in the measured structure from which it began, which is beyond the usual error."]}, "run_times": {"this_property": ["Our DFT code, r²SCAN+rVV10 single point with density of states (32 atoms, 5×5×5 k-mesh, 10×10×10 k-mesh for the density of states): 6.4 min on 16 vCPUs (AMD EPYC)."]}}